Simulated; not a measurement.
{"formula": "La2Au4Al3", "space_group": "Cmce", "property": "relaxed structure and formation energy", "method": {"name": "r²SCAN", "program": "our DFT code", "known_error": "On alloys and other crystals with few anions or none in our tests, it missed measured formation enthalpies by 0.05 eV per atom and volumes by 1.5% on average. Its competing phases and elements may have used any of our builds. Put on one zero, their energies agreed within 0.13 meV per atom in nine of ten, but about one magnetic run in fifty ended in another state."}, "notes": ["A learned potential took the relaxation's first steps, and DFT finished it. No distortion of lower symmetry was looked for, except any that an order of spins or orbitals brings, so the crystal may be unstable against one.", "The values with spin–orbit coupling rest on a further run, with no atom moved. All the others leave it out. In our tests on six compounds, our DFT code and VASP differed by 0.01 eV per atom on average in the coupling's effect on the formation energy.", "The hull is built from a list of measured and predicted phases of these elements, in the same method. Most of those were relaxed by a learned potential and then loosely by DFT, which in a few left the potential's cell as it was.", "In our tests the cohesive energies of 22 transition metals missed by 0.4 eV per atom on average, and a compound carries its elements' errors in proportion.", "The states at the Fermi level are averaged over about 0.1 eV.", "A label such as Au1 counts that element's sites, in the structure's order.", "The formation energy is relative to double hcp La, fcc Au and fcc Al.", "Our list of phases has no other structure of this formula, so none was compared."], "structure": {"cell": {"a": 6.148, "b": 16.015, "c": 7.618}, "sites": [["La", "8f", 0, 0.1097, 0.4087], ["Au", "8e", 0.25, 0.441, 0.25], ["Au", "8f", 0, 0.1814, 0.0198], ["Al", "4a", 0, 0, 0], ["Al", "8e", 0.25, 0.2705, 0.25]], "relaxed_in": "r²SCAN", "before_relaxation": {"source": "a calculated one from the Alexandria database", "space_group": "Cmce", "cell": {"a": 6.079, "b": 16.014, "c": 7.832}, "sites": [["La", "8f", 0, 0.1098, 0.4071], ["Au", "8e", 0.25, 0.4429, 0.25], ["Au", "8f", 0, 0.1844, 0.0254], ["Al", "4a", 0, 0, 0], ["Al", "8e", 0.25, 0.2741, 0.25]]}}, "values": {"formation_energy_eV_per_atom": -0.723, "energy_above_hull_meV_per_atom": 116, "cohesive_energy_eV_per_atom": 4.32, "band_gap_eV": 0.0, "states_at_fermi_level_per_eV_per_atom": 0.48, "unenhanced_sommerfeld_coefficient_mJ_per_K2_per_mol_of_atoms": 1.13, "density_g_per_cm3": 10.15, "volume_Å3_per_atom": 20.84, "magnetic_order": "none", "formation_energy_with_spin_orbit_eV_per_atom": -0.749, "band_gap_with_spin_orbit_eV": 0.0, "states_at_fermi_level_with_spin_orbit_per_eV_per_atom": 0.48, "dimensions_of_bonding": 3, "is_polar": false, "nearest_neighbours_Å": {"Au–Al": 2.62, "La–Au": 3.13}, "neighbours": {"La": "8 Au at 3.13 to 3.45 Å, 7 Al (2 at 3.23, 3 at 3.58 and 2 at 3.61 Å) and 3 La (1 at 3.78 and 2 at 3.91 Å)", "Au1": "3 Al (2 at 2.62 and 1 at 2.73 Å), 4 Au (2 at 3.07 and 2 at 3.23 Å) and 4 La (2 at 3.13 and 2 at 3.34 Å)", "Au2": "5 Al (2 at 2.68, 2 at 2.73 and 1 at 2.91 Å), 4 La (1 at 3.18, 2 at 3.33 and 1 at 3.45 Å) and 2 Au at 3.23 Å", "Al1": "6 Au (4 at 2.62 and 2 at 2.91 Å) and 6 La (2 at 3.58 and 4 at 3.61 Å) [icosahedron]", "Al2": "5 Au (2 at 2.68 and 3 at 2.73 Å), 2 Al at 3.07 Å and 4 La (2 at 3.23 and 2 at 3.58 Å)"}, "lowest_mixture_of_other_formulas": [{"formula": "LaAu2Al2", "space_group": "P4/nmm", "share_of_atoms": 0.833, "formation_energy_eV_per_atom": -0.83, "structure_is_by_analogy": true}, {"formula": "LaAu2", "space_group": "Imma", "share_of_atoms": 0.167, "formation_energy_eV_per_atom": -0.883, "structure_is_from": "the Materials Project"}], "energy_above_that_mixture_meV_per_atom": 116}, "notes_on_the_results": {"notes": ["No lower state came from starting with parallel or opposed spins."]}, "run_times": {"relaxation_and_ground_state": ["The learned potential PET-MAD, first guess at the structure, which DFT may not use (18 atoms): 19 s on 4 vCPUs (Intel Xeon).", "Our DFT code, r²SCAN single point, 2 runs (18 atoms): 25 s (96 k-points, light settings) and 40 s (24 k-points, spin-polarised) on 4 vCPUs (Intel Xeon).", "Our DFT code, r²SCAN single point, 9 runs: from 10 s (18 atoms, 96 k-points, spin-polarised, light settings) to 36 s (36 atoms, 48 k-points, spin-polarised, light settings) on 16 vCPUs, summing to 3.4 min.", "Our DFT code, r²SCAN relaxation (18 atoms, 120 k-points, 9 steps): 52 s on 16 vCPUs (Intel Xeon).", "Our DFT code, r²SCAN single point with band energies (18 atoms, 120 k-points, bands at 116 k-points): 43 s on 16 vCPUs (Intel Xeon).", "Our DFT code, r²SCAN single point with density of states (18 atoms, 48 k-points, 384-point k-mesh for the density of states): 16 s on 16 vCPUs (Intel Xeon).", "Our DFT code, r²SCAN+SOC single point with density of states (18 atoms, 48 k-points, 384-point k-mesh for the density of states): 58 s on 16 vCPUs (Intel Xeon).", "Together these used 1.7 vCPU-hours."]}}